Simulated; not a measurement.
{"formula": "NbVPt2", "space_group": "P4/mmm", "property": "optical response and colour of a metal", "method": {"name": "r²SCAN", "program": "dft", "known_error": "In our tests on 21 metals, its reflectance near 633 nm missed the measured one by 4 percentage points in the median, but by 19 to 28 in copper, TiN and AuAl₂, and in an earlier test by 38 in VN."}, "notes": ["The spectrum is that of independent particles, without local fields or spin–orbit coupling. The free electrons' damping isn't calculated, but taken as 0.1 eV. The transitions between bands are smeared by 0.1 eV, and their lifetimes, which would smooth peaks and dips, are left out.", "A reflectance is a flat surface's at normal incidence, and the colour is that of its mirror reflection in daylight. They and ε are means over polarisations. The film is free-standing and has that mean ε, and the sunlight is AM1.5G. The sphere is far smaller than the wavelength, and a value for a range is a mean over photon energy.", "The lowest plasmon is taken as the first energy at which ε₁ rises through zero with an ε₂ under 2, or under 5 if that zero is sharp. The strongest peak of energy loss can lie far higher. Over 8 eV ε₁ often grazes zero, so the plasmon can be many eV wide, and another zero could have counted. Its energy hasn't been tested against measurement."], "values": {"unscreened_plasma_energy_of_free_electrons_eV": 5.9, "least_unscreened_plasma_energy_over_polarisations_eV": 5.74, "polarisation_of_plasmon_and_onset": "none, as they are those of the mean ε", "lowest_plasmon_eV": 13.2, "interband_onset_eV": null, "reflectance_percent": {"450 nm": 55, "550 nm": 63, "633 nm": 64, "650 nm": 64}, "permittivity_at_633_nm": {"ε1": -5.0, "ε2": 36}, "interband_ε2": {"0.5 eV": 22, "0.75 eV": 23, "1 eV": 34, "1.25 eV": 42, "1.5 eV": 41, "2 eV": 35, "3 eV": 19, "5 eV": 12}, "plasmonic_quality_−ε1/ε2_at_633_nm": 0.14, "colour_CIELAB": {"L*": 83, "a*": 0, "b*": 7, "C*": 7}, "sunlight_absorbed_by_an_opaque_piece_percent": 37, "daylight_through_a_10_nm_film_percent": 15, "width_of_hyperbolic_range_eV": 0.0, "absorption_of_a_small_sphere_in_water_um2_per_um3": {"400 to 700 nm": 11, "700 to 1350 nm": 3.6}, "mean_interband_ε2_from_800_to_2500_nm": 33}, "structure": {"cell": {"a": 3.872, "c": 4.029}, "sites": [["Nb", "1a", 0, 0, 0], ["V", "1c", 0.5, 0.5, 0], ["Pt", "2e", 0, 0.5, 0.5]], "relaxed_in": "r²SCAN", "starting_structure": "a calculated one from the Alexandria database"}, "ground_state": {"method": "r²SCAN", "program": "dft", "energy_above_hull_meV_per_atom": 42, "magnetic_order": "none"}, "notes_on_the_results": {"notes": ["The free electrons' plasma energy is 5.90 eV (6.0 across c and 5.7 along c). The mean ε₁ first rises through zero at 0.87 eV, but with an ε₂ of 34 that is too damped to count as a plasmon. The lowest zero that is sharp, or has little loss, is the plasmon at 13.20 eV.", "Up to 8 eV, the mean ε₂ of the transitions between bands has a local peak of 42 at 1.6 eV. It is already over 1 at 0.3 eV, the lowest energy that is looked at, so no onset is given. A clear window, in which it stays under 1 just above the plasmon, is looked for only where the plasmon lies under 5 eV.", "At 633 nm, by axis, ε is −9.1 + 41i across c and 3.2 + 26i along c. Depending on the polarisation, it reflects 68% across c and 56% along c, a contrast of 12 points.", "The absorption of a small sphere of it in water has no strong, clear peak between 0.5 and 5 eV, but rises to 46 μm² per μm³ by 5 eV. The sphere's plasmon needs ε₁ near −3.5 and a small ε₂.", "From 2.31 eV to 4.66 eV, ε₁ is negative for one polarisation and positive for another, and that is the widest of several such stretches. But to count as hyperbolic it has to be larger in size than ε₂ in both, and no such range is 0.05 eV wide. Within that stretch it comes nearest at 3.92 eV, where ε is −8.5 + 18i across c and 6.1 + 13i along c."]}, "run_times": {"this_property": ["r²SCAN single point with independent-particle optics (4 atoms, 972 k-points, 486-point k-mesh for the optics, 72 bands, k·p interpolation between the k-points): 32 s on 4 vCPUs (AMD EPYC)."]}}